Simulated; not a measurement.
{"formula": "ZnCrP2O7", "space_group": "P-1", "property": "orbital make-up of the electronic states", "method": {"name": "r²SCAN+U (U = 1 eV on Cr), with Löwdin's projections of the states", "program": "our DFT code", "known_error": "In our tests on eleven compounds of Cr to Ni, VASP's U, which acts on other orbitals than our DFT code's, gave the d states 1 to 9 points more of the valence edge, in one made the lowest empty state another band's, and moved the d states' centre up by up to 0.4 eV and the anion's p down by up to 0.6 in the five where those were compared, while another choice of orbitals often changes a share by 10 to 60% of itself."}, "notes": ["Our DFT code projects the states on free atoms' orbitals, made orthogonal by Löwdin's method, and our own script averages over energy, so counts and shares are approximate.", "A shell's centre is the mean energy of the middle 80% of its filled states, over all its element's atoms, and its marks are the means around their 10% and 90% points. Its count includes its share of the bonds, so a formally empty shell has one too.", "What a shell has below the lowest energy that is counted, as in the 2s bands of N, O and F, is left out, so its count can be short.", "In our tests against measurement (in arXiv:1505.05245 and arXiv:2007.11150), r²SCAN put the d states of Zn and Cd 1.6 to 3.2 eV too high.", "Energies are from the valence-band top, and states are counted down to −12 eV, or −17 for Zn 3d. A shell may have gaps between its marks, so its centre is a mean and needn't be a level. Weight in a distant band can pull a mark far out, and the centre too.", "The U lowers the filled states of the shell that it acts on and raises the empty ones, so these figures depend on its size.", "The shares of the highest filled and the lowest empty state are means over any states that are degenerate with them. Those within 0.3 eV can differ, since a flatter band nearby can outweigh that state.", "The rest of the states lies in shells that aren't named, such as most elements' outer s, or in no orbital, as between the atoms. Most metals' empty p shells aren't projected on, so their neighbours' counts and shares take in part of that weight.", "The remaining notes are on the crystal's structure and ground state.", "In our tests on oxides, the gap in r²SCAN with a U missed measured ones by 0.5 eV on average, and was about as often too wide as too narrow.", "r²SCAN+U can choose the wrong magnetic order, or give one to a crystal that really has none."], "caution": "The crystal's structure or ground state is in some doubt; see the notes after the results.", "structure": {"cell": {"a": 5.427, "b": 6.427, "c": 7.469, "alpha": 80.75, "beta": 87.35, "gamma": 71.97}, "sites": [["Zn", "2i", 0.1729, 0.3446, 0.3558], ["Cr", "2i", 0.2185, 0.8413, 0.824], ["P", "2i", 0.2787, 0.8002, 0.3826], ["P", "2i", 0.3146, 0.3144, 0.9078], ["O", "2i", 0.1068, 0.6512, 0.4296], ["O", "2i", 0.1177, 0.0426, 0.3236], ["O", "2i", 0.1429, 0.5457, 0.8278], ["O", "2i", 0.1967, 0.136, 0.8911], ["O", "2i", 0.4044, 0.3086, 0.1004], ["O", "2i", 0.4197, 0.7226, 0.2022], ["O", "2i", 0.4706, 0.7779, 0.5294]], "relaxed_in": "r²SCAN+U (U = 1 eV on Cr)", "starting_structure": "a calculated one from the Materials Project"}, "values": {"filled_shells": {"Zn 3d": {"electrons_per_atom": 10.0, "centre_eV": -6.02, "lower_mark_eV": -7.4, "upper_mark_eV": -4.1}, "Cr 3d": {"electrons_per_atom": 4.4, "centre_eV": -1.31, "lower_mark_eV": -5.6, "upper_mark_eV": -0.1}, "P 3p": {"electrons_per_atom": 1.0, "centre_eV": -7.41, "lower_mark_eV": -9.2, "upper_mark_eV": -4.4}, "O 2p": {"electrons_per_atom": 4.9, "centre_eV": -5.26, "lower_mark_eV": -8.6, "upper_mark_eV": -2.9}}, "shares_within_0.3_eV_of_the_valence_band_top_percent": {"Cr 3d": 80, "O 2p": 12, "P 3p": 1, "the rest": 7}, "shares_within_0.3_eV_of_the_conduction_band_bottom_percent": {"Cr 3d": 76, "O 2p": 10, "P 3p": 3, "the rest": 11}, "shares_of_the_highest_filled_state_percent": {"Cr 3d": 76, "O 2p": 18, "the rest": 6}, "shares_of_the_lowest_empty_state_percent": {"Cr 3d": 77, "O 2p": 8, "P 3p": 3, "the rest": 12}, "other_spins_edge_below_the_valence_band_top_eV": 2.34, "other_spins_edge_above_the_conduction_band_bottom_eV": 0.57, "top_and_bottom_have_opposite_spins": false}, "ground_state": {"method": "r²SCAN+U", "program": "our DFT code", "energy_above_hull_meV_per_atom": 28, "magnetic_order": "ferromagnetic", "kind_of_order_is_decided_in_this_method": false}, "notes_on_the_results": {"notes": ["The remaining notes are on the crystal's structure and ground state.", "The magnetic order is undecided, since the lowest states are too close to rank with confidence.", "The gap depends on the order: in r²SCAN+U and on the same k-points, another state, with opposed spins and no net moment, has a gap that is 0.20 eV wider.", "The electrons with a U may settle in several states, and this is the lowest that a search found in this cell."]}, "run_times": {"this_property": ["Our DFT code, r²SCAN+U single point with density of states (22 atoms, 80 k-points, 792-point k-mesh for the density of states, spin-polarised): 2.0 min on 16 vCPUs (AMD EPYC)."]}}